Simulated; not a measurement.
{"formula": "ScFe2Al10", "space_group": "Cmcm", "property": "orbital make-up of the electronic states", "method": {"name": "r²SCAN, with Löwdin's projections of the states", "program": "our DFT code", "known_error": "In our tests on 61 crystals, our DFT code and VASP agreed within 0.05 eV on a centre and 1 point on a share nine times in ten, but another choice of orbitals often changes a share by 10 to 60% of itself, and typically moves a centre by 0.1 eV, or by 0.3 for an early metal's d and 0.7 for a metal's p."}, "notes": ["Our DFT code projects the states on free atoms' orbitals, made orthogonal by Löwdin's method, and our own script averages over energy, so counts and shares are approximate.", "A shell's centre is the mean energy of the middle 80% of its filled states, over all its element's atoms, and its marks are the means around their 10% and 90% points. Its count includes its share of the bonds, so a formally empty shell has one too.", "Energies are from the Fermi level, and states are counted down to −12 eV, or −17 for Sc 3d and Al 3p. A shell may have gaps between its marks, so its centre is a mean and needn't be a level. Weight in a distant band can pull a mark far out, and the centre too.", "Densities of states are of both spins, and are converged to about 5%, except beside narrow peaks and in dips. Those at the Fermi level are averaged over about 0.1 eV, so beside a steep edge they take in its tail.", "The rest of the states lies in shells that aren't named, such as most elements' outer s, or in no orbital, as between the atoms. Most metals' empty p shells aren't projected on, so their neighbours' counts and shares take in part of that weight.", "The d shell of Sc is wide enough to take in part of the neighbours' states, so its weight in the filled states and at the Fermi level can be too high.", "The remaining notes are on the crystal's structure and ground state.", "r²SCAN puts the magnetic metals Cr, Fe and Co too low in energy beside many of their compounds, so one that has been made can seem unstable, most of all where that element is among its competing phases."], "values": {"filled_shells": {"Sc 3d": {"electrons_per_atom": 1.9, "centre_eV": -1.97, "lower_mark_eV": -5.3, "upper_mark_eV": -0.3}, "Fe 3d": {"electrons_per_atom": 7.2, "centre_eV": -1.5, "lower_mark_eV": -3.4, "upper_mark_eV": -0.5}, "Al 3p": {"electrons_per_atom": 2.2, "centre_eV": -4.07, "lower_mark_eV": -8.4, "upper_mark_eV": -0.9}}, "states_at_the_fermi_level_per_eV_per_atom": 0.3, "mean_states_per_eV_per_atom_in_ranges_from_the_fermi_level": {"−1.5 to 0 eV": 0.74, "−0.3 to 0 eV": 0.5, "0 to 0.3 eV": 0.22, "0 to 1.5 eV": 0.37}, "shares_at_the_fermi_level_percent": {"Al 3p": 40, "Fe 3d": 31, "Sc 3d": 13, "the rest": 17}, "states_at_the_fermi_level_per_eV_per_atom_of_its_element": {"Sc 3d": 0.52, "Fe 3d": 0.61, "Al 3p": 0.16}}, "structure": {"cell": {"a": 8.812, "b": 10.002, "c": 8.792}, "sites": [["Sc", "4c", 0, 0.1306, 0.25], ["Fe", "8d", 0.25, 0.25, 0], ["Al", "8e", 0.2272, 0, 0], ["Al", "8f", 0, 0.1538, 0.5957], ["Al", "8f", 0, 0.3729, 0.0483], ["Al", "8g", 0.1524, 0.6294, 0.25], ["Al", "8g", 0.2236, 0.3585, 0.25]], "relaxed_in": "r²SCAN", "starting_structure": "a calculated one from the Alexandria database"}, "ground_state": {"method": "r²SCAN", "program": "our DFT code", "energy_above_hull_meV_per_atom": 20, "magnetic_order": "none"}, "notes_on_the_results": {"notes": ["Within 1.5 eV of the Fermi level the density of states, per eV and atom and averaged over about 0.1 eV, is highest (1.17) at −1.20 eV. It stays above half of that from −1.93 to −0.63 eV, which reaches beyond those 1.5 eV. Within 1.5 eV of the Fermi level it is lowest (0.20) at +0.30 eV."]}, "run_times": {"this_property": ["Our DFT code, r²SCAN single point with density of states (26 atoms, 144 k-points, 800-point k-mesh for the density of states): 50 s on 16 vCPUs (AMD EPYC)."]}}